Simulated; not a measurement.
{"formula": "La(SH)3", "space_group": "P6_3/m", "property": "Bader charges", "method": {"name": "r²SCAN, with Bader's analysis of the density", "program": "our DFT code", "known_error": "In our tests on over 100 crystals, our DFT code's and VASP's mean charges of an element differed by 0.01 e in the median, and by about 0.3 e at most, in perchlorates, where our DFT code's match a calculation with all the electrons."}, "notes": ["A Bader charge is not an oxidation state: in a salt it's usually smaller, and in an alloy it also counts how the atoms share the space.", "Our own script averages the atoms' charges, and gives any maximum of the density on a bond between two like atoms of a non-metal or metalloid to those atoms.", "The remaining notes are on the crystal's structure and ground state.", "The gap in r²SCAN is typically 20 to 30% too narrow, by our tests."], "structure": {"cell": {"a": 8.043, "c": 4.456}, "sites": [["La", "2c", "1/3", "2/3", 0.25], ["H", "6h", 0.25, 0.1089, 0.25], ["S", "6h", 0.4026, 0.0834, 0.25]], "relaxed_in": "r²SCAN", "starting_structure": "a calculated one, made by putting other elements into a structure from the Materials Project or the Crystallography Open Database and relaxing it with the learned potential PET-OMat"}, "values": {"mean_charges_e": {"La": 2.0, "H": -0.05, "S": -0.61}, "mean_basin_volumes_Å3": {"La": 20.6, "H": 8.0, "S": 26.3}}, "ground_state": {"method": "r²SCAN", "program": "our DFT code", "energy_above_hull_meV_per_atom": 0, "magnetic_order": "none"}, "run_times": {"this_property": ["Our DFT code, r²SCAN single point with Bader charges (14 atoms, 225 k-points): 16 s on 4 vCPUs (Intel Xeon)."]}}